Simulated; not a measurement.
{"formula": "C14H11N3O5", "space_group": "P-1", "property": "orbital make-up of the electronic states", "method": {"name": "r²SCAN+rVV10, with Löwdin's projections of the states", "program": "our DFT code", "known_error": "In our tests on 61 crystals, our DFT code and VASP agreed within 0.05 eV on a centre and 1 point on a share nine times in ten, but another choice of orbitals often changes a share by 10 to 60% of itself, and typically moves a centre by 0.1 eV, or by 0.3 for an early metal's d and 0.7 for a metal's p."}, "notes": ["Our DFT code projects the states on free atoms' orbitals, made orthogonal by Löwdin's method, and our own script averages over energy, so counts and shares are approximate.", "A shell's centre is the mean energy of the middle 80% of its filled states, over all its element's atoms, and its marks are the means around their 10% and 90% points. Its count includes its share of the bonds, so a formally empty shell has one too.", "What a shell has below the lowest energy that is counted, as in the 2s bands of N, O and F, is left out, so its count can be short.", "Energies are from the valence-band top, and states are counted down to −12 eV. A shell may have gaps between its marks, so its centre is a mean and needn't be a level. Weight in a distant band can pull a mark far out, and the centre too.", "The shares of the highest filled and the lowest empty state are means over any states that are degenerate with them. Those within 0.3 eV can differ, since a flatter band nearby can outweigh that state.", "The rest of the states lies in shells that aren't named, such as most elements' outer s, or in no orbital, as between the atoms.", "The remaining notes are on the crystal's structure and ground state.", "In a crystal of molecules, the gap in r²SCAN+rVV10 was typically 35 to 45% narrower than by G₀W₀ in our tests."], "caution": "The crystal's structure or ground state is in some doubt; see the notes after the results.", "values": {"filled_shells": {"C 2p": {"electrons_per_atom": 2.7, "centre_eV": -4.82, "lower_mark_eV": -9.3, "upper_mark_eV": -1.2}, "H 1s": {"electrons_per_atom": 0.7, "centre_eV": -5.5, "lower_mark_eV": -9.5, "upper_mark_eV": -3.2}, "O 2p": {"electrons_per_atom": 4.4, "centre_eV": -3.43, "lower_mark_eV": -8.1, "upper_mark_eV": -1.0}, "N 2p": {"electrons_per_atom": 2.3, "centre_eV": -6.92, "lower_mark_eV": -9.2, "upper_mark_eV": -1.6}}, "shares_within_0.3_eV_of_the_valence_band_top_percent": {"C 2p": 54, "N 2p": 24, "O 2p": 20, "H 1s": 1, "the rest": 2}, "shares_within_0.3_eV_of_the_conduction_band_bottom_percent": {"O 2p": 40, "C 2p": 32, "N 2p": 25, "the rest": 3}, "shares_of_the_highest_filled_state_percent": {"C 2p": 55, "N 2p": 26, "O 2p": 16, "H 1s": 1, "the rest": 2}, "shares_of_the_lowest_empty_state_percent": {"O 2p": 38, "C 2p": 35, "N 2p": 23, "the rest": 3}}, "structure": {"cell": {"a": 7.417, "b": 7.943, "c": 12.181, "alpha": 74.32, "beta": 73.86, "gamma": 87.91}, "sites": [["C", "2i", 0.0318, 0.1572, 0.2377], ["C", "2i", 0.0292, 0.3301, 0.9199], ["C", "2i", 0.0692, 0.8296, 0.0818], ["C", "2i", 0.1251, 0.2201, 0.6021], ["C", "2i", 0.1281, 0.3057, 0.2332], ["C", "2i", 0.1387, 0.1783, 0.7187], ["C", "2i", 0.1282, 0.0277, 0.1895], ["C", "2i", 0.2848, 0.2678, 0.5077], ["C", "2i", 0.3125, 0.1887, 0.7406], ["C", "2i", 0.32, 0.3249, 0.1779], ["C", "2i", 0.3236, 0.0439, 0.142], ["C", "2i", 0.42, 0.1939, 0.1349], ["C", "2i", 0.4572, 0.2747, 0.5314], ["C", "2i", 0.4726, 0.2382, 0.6465], ["H", "2i", 0.0107, 0.785, 0.4141], ["H", "2i", 0.0778, 0.5965, 0.0333], ["H", "2i", 0.0544, 0.4066, 0.2697], ["H", "2i", 0.106, 0.4127, 0.8337], ["H", "2i", 0.1193, 0.8541, 0.7254], ["H", "2i", 0.1286, 0.289, 0.9725], ["H", "2i", 0.2772, 0.301, 0.417], ["H", "2i", 0.3223, 0.1534, 0.8308], ["H", "2i", 0.3984, 0.9399, 0.1095], ["H", "2i", 0.392, 0.7541, 0.3379], ["H", "2i", 0.4295, 0.7912, 0.9037], ["O", "2i", 0.1882, 0.9114, 0.9938], ["O", "2i", 0.2229, 0.6676, 0.5441], ["O", "2i", 0.3279, 0.6003, 0.205], ["O", "2i", 0.3851, 0.6609, 0.668], ["O", "2i", 0.4194, 0.4865, 0.9008], ["N", "2i", 0.0251, 0.8829, 0.1863], ["N", "2i", 0.4169, 0.4897, 0.16], ["N", "2i", 0.3725, 0.6813, 0.5667]], "relaxed_in": "r²SCAN+rVV10", "starting_structure": "a measured one from the Crystallography Open Database"}, "ground_state": {"method": "r²SCAN+rVV10", "program": "our DFT code", "energy_above_hull_meV_per_atom": 419, "magnetic_order": "none"}, "notes_on_the_results": {"notes": ["The remaining notes are on the crystal's structure and ground state.", "The crystal's relaxation moved far from the starting structure."]}, "run_times": {"this_property": ["Our DFT code, r²SCAN+rVV10 single point with density of states (66 atoms, 48 k-points, 320-point k-mesh for the density of states): 6.1 min on 16 vCPUs (AMD EPYC)."]}}